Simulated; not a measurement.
{"formula": "ZnSbI", "space_group": "Cmcm", "property": "spin–orbit splittings at the band edges", "method": {"name": "r²SCAN with spin–orbit coupling", "program": "dft", "known_error": "In our tests on 11 semiconductors with no atom heavier than tellurium, r²SCAN's split-off energies were typically 5% under the measured ones (in Carrier and Wei, arXiv:cond-mat/0403409), while its gaps are usually too narrow, and its spin splittings have had only one test against measurement (Sakano et al., arXiv:1205.3005)."}, "notes": ["The bands, and so the gap, were made self-consistent with spin–orbit coupling, with no atom moved.", "The crystal has an inversion, which with time reversal keeps every level twofold, so no band's spins are split.", "Coordinates of k are in the reciprocal axes of the conventional cell."], "caution": "The crystal's structure or ground state is in some doubt; see the notes after the results.", "structure": {"cell": {"a": 4.592, "b": 21.115, "c": 4.165}, "sites": [["Zn", "4c", 0, 0.1044, 0.25], ["Sb", "4c", 0, 0.5448, 0.25], ["I", "4c", 0, 0.8174, 0.25]], "relaxed_in": "r²SCAN+rVV10", "starting_structure": "a guess, made by putting other elements into another crystal's structure, and relaxing or resizing it with learned potentials"}, "values": {"r²SCAN_gap_without_the_coupling_eV": 0.81, "r²SCAN_gap_with_the_coupling_eV": 0.73, "valence_top_at": "zone-boundary point k = (0, 1, 0)", "conduction_bottom_at": "zone-boundary point k = (0, 1, 0)", "valence_spin_splitting_meV": 0, "valence_spin_splitting_coefficient_α_eV_Å": 0, "conduction_spin_splitting_meV": 0, "conduction_spin_splitting_coefficient_α_eV_Å": 0}, "ground_state": {"method": "r²SCAN+rVV10", "program": "dft", "energy_above_hull_meV_per_atom": 3, "magnetic_order": "none"}, "notes_on_the_results": {"notes": ["Without the coupling, neither edge is a threefold level that lies clear of the other bands, so no split-off energy is given.", "The remaining notes are on the crystal's structure and ground state.", "The crystal's relaxation began in space group P2_1/m with 6 atoms in the primitive cell, and ended within 0.03 Å of the higher symmetry of space group Cmcm.", "At its size, the gap in r²SCAN+rVV10 is typically 20 to 40% too narrow, by our tests, and can be under half the real one."]}, "run_times": {"this_property": ["r²SCAN single point, 2 runs (6 atoms): 10 s (50 k-points) and 22 s (196 k-points) on 4 vCPUs (Intel Xeon).", "r²SCAN single point with band energies, 2 runs (6 atoms, 50 k-points): 18 s (bands at 53 k-points) and 29 s (bands at 115 k-points) on 4 vCPUs (Intel Xeon).", "r²SCAN+SOC single point with band energies (6 atoms, 50 k-points, with a search for the band edges over many further k-points): 15 s on 16 vCPUs (Intel Xeon).", "Together these used 9.3 vCPU-minutes."]}}